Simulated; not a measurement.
{"formula": "NaErGeO4", "space_group": "Pnma", "property": "orbital make-up of the electronic states", "method": {"name": "r²SCAN, with Löwdin's projections of the states", "program": "our DFT code", "known_error": "In our tests on 61 crystals, our DFT code and VASP agreed within 0.05 eV on a centre and 1 point on a share nine times in ten, but another choice of orbitals often changes a share by 10 to 60% of itself, and typically moves a centre by 0.1 eV, or by 0.3 for an early metal's d and 0.7 for a metal's p."}, "notes": ["Our DFT code projects the states on free atoms' orbitals, made orthogonal by Löwdin's method, and our own script averages over energy, so counts and shares are approximate.", "A shell's centre is the mean energy of the middle 80% of its filled states, over all its element's atoms, and its marks are the means around their 10% and 90% points. Its count includes its share of the bonds, so a formally empty shell has one too.", "What a shell has below the lowest energy that is counted, as in the 2s bands of N, O and F, is left out, so its count can be short.", "Energies are from the valence-band top, and states are counted down to −12 eV, or −17 for Ge 4s. A shell may have gaps between its marks, so its centre is a mean and needn't be a level. Weight in a distant band can pull a mark far out, and the centre too.", "The shares of the highest filled and the lowest empty state are means over any states that are degenerate with them. Those within 0.3 eV can differ, since a flatter band nearby can outweigh that state.", "The d shell of Er is wide enough to take in part of the neighbours' states, so its weight in the filled states can be too high.", "The remaining notes are on the crystal's structure and ground state.", "Er is calculated as trivalent, with its 4f electrons held in the core, so their moment and levels are left out. Its PAW file is pslibrary's, regenerated with an added f projector that was set by agreement with VASP.", "The gap in r²SCAN is usually too narrow, but the 4f levels that are left out, above all Pr's and Tb's, can really lie inside a wide gap, and make the real one narrower still."], "caution": "Some of these results are doubtful; see the notes after them.", "structure": {"cell": {"a": 11.321, "b": 6.376, "c": 5.243}, "sites": [["Na", "4a", 0, 0, 0], ["Er", "4c", 0.2231, 0.25, 0.4955], ["Ge", "4c", 0.4026, 0.25, 0.0544], ["O", "4c", 0.0463, 0.25, 0.3261], ["O", "4c", 0.3893, 0.25, 0.7263], ["O", "8d", 0.1744, 0.5409, 0.709]], "relaxed_in": "r²SCAN", "starting_structure": "a calculated one from the Materials Project"}, "values": {"filled_shells": {"Er 5d": {"electrons_per_atom": 1.2, "centre_eV": -2.3, "lower_mark_eV": -4.4, "upper_mark_eV": -0.8}, "Ge 4s": {"electrons_per_atom": 0.5, "centre_eV": -6.12, "lower_mark_eV": -6.4, "upper_mark_eV": -5.7}, "Ge 4p": {"electrons_per_atom": 1.0, "centre_eV": -3.33, "lower_mark_eV": -3.8, "upper_mark_eV": -2.2}, "O 2p": {"electrons_per_atom": 5.0, "centre_eV": -1.65, "lower_mark_eV": -4.2, "upper_mark_eV": -0.4}}, "shares_within_0.3_eV_of_the_valence_band_top_percent": {"O 2p": 97, "Er 5d": 1, "the rest": 2}, "shares_within_0.3_eV_of_the_conduction_band_bottom_percent": {"Ge 4s": 10, "O 2p": 10, "Er 5d": 3, "Ge 4p": 1, "the rest": 76}, "shares_of_the_highest_filled_state_percent": {"O 2p": 99, "the rest": 1}, "shares_of_the_lowest_empty_state_percent": {"Ge 4s": 10, "O 2p": 7, "Er 5d": 3, "Ge 4p": 1, "the rest": 79}}, "ground_state": {"method": "r²SCAN", "program": "our DFT code", "energy_above_hull_meV_per_atom": 0, "magnetic_order_without_4f_moments": "none"}, "notes_on_the_results": {"notes": ["The rest of the states lies in shells that aren't named, such as most elements' outer s, or in no orbital, as between the atoms. At the conduction-band bottom it is so large that the named shells are a poor description. Most metals' empty p shells aren't projected on, so their neighbours' counts and shares take in part of that weight."]}, "run_times": {"this_property": ["Our DFT code, r²SCAN single point with density of states (28 atoms, 60 k-points, 495-point k-mesh for the density of states): 53 s on 16 vCPUs (AMD EPYC)."]}}